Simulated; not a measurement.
{"formula": "C13H11BrN2O", "space_group": "P-1", "property": "spin–orbit splittings at the band edges", "method": {"name": "r²SCAN with spin–orbit coupling", "program": "dft", "known_error": "In our tests on 11 semiconductors with no atom heavier than tellurium, r²SCAN's split-off energies were typically 5% under the measured ones (in Carrier and Wei, arXiv:cond-mat/0403409), while its gaps are usually too narrow, and its spin splittings have had only one test against measurement (Sakano et al., arXiv:1205.3005)."}, "notes": ["The bands, and so the gap, were made self-consistent with spin–orbit coupling, with no atom moved.", "The crystal has an inversion, which with time reversal keeps every level twofold, so no band's spins are split.", "Coordinates of k are in the reciprocal axes of the conventional cell.", "The remaining notes are on the crystal's structure and ground state.", "In a crystal of molecules, the gap in r²SCAN+rVV10 was typically 35 to 45% narrower than by G₀W₀ in our tests."], "values": {"r²SCAN_gap_without_the_coupling_eV": 2.76, "r²SCAN_gap_with_the_coupling_eV": 2.76, "valence_top_at": "zone-boundary point k = (−0.5, 0.5, 0.5)", "conduction_bottom_at": "near k = (0.17, 0.33, 0.17)", "valence_spin_splitting_meV": 0, "valence_spin_splitting_coefficient_α_eV_Å": 0, "conduction_spin_splitting_meV": 0, "conduction_spin_splitting_coefficient_α_eV_Å": 0}, "structure": {"cell": {"a": 4.296, "b": 9.325, "c": 13.948, "alpha": 92.23, "beta": 95.17, "gamma": 95.02}, "sites": [["C", "2i", 0.0567, 0.1989, 0.2718], ["C", "2i", 0.0822, 0.7715, 0.5376], ["C", "2i", 0.1311, 0.3285, 0.428], ["C", "2i", 0.1546, 0.902, 0.6913], ["C", "2i", 0.2055, 0.3148, 0.3325], ["C", "2i", 0.2236, 0.8877, 0.5966], ["C", "2i", 0.2742, 0.8771, 0.0764], ["C", "2i", 0.2812, 0.8342, 0.1707], ["C", "2i", 0.2744, 0.4817, 0.8223], ["C", "2i", 0.4174, 0.7965, 0.0103], ["C", "2i", 0.4355, 0.417, 0.297], ["C", "2i", 0.4366, 0.3561, 0.8619], ["C", "2i", 0.4331, 0.3216, 0.958], ["H", "2i", 0.1045, 0.4405, 0.7621], ["H", "2i", 0.1579, 0.9714, 0.0568], ["H", "2i", 0.1471, 0.5302, 0.8777], ["H", "2i", 0.1696, 0.8945, 0.2242], ["H", "2i", 0.2426, 0.4185, 0.4739], ["H", "2i", 0.2765, 0.2689, 0.1697], ["H", "2i", 0.2671, 0.9909, 0.7379], ["H", "2i", 0.3126, 0.3858, 1.0069], ["H", "2i", 0.3911, 0.966, 0.5695], ["H", "2i", 0.4106, 0.8248, 0.9356], ["H", "2i", 0.4441, 0.4997, 0.6519], ["O", "2i", 0.1175, 0.1842, 0.1797], ["N", "2i", 0.42, 0.7199, 0.2015], ["N", "2i", 0.4981, 0.4095, 0.2087], ["Br", "2i", 0.1977, 0.7474, 0.4099]], "relaxed_in": "r²SCAN+rVV10", "starting_structure": "a measured one from the Crystallography Open Database"}, "ground_state": {"method": "r²SCAN+rVV10", "program": "dft", "energy_above_hull_meV_per_atom": 266, "magnetic_order": "none"}, "notes_on_the_results": {"notes": ["Without the coupling, neither edge is a threefold level that lies clear of the other bands, so no split-off energy is given.", "The remaining notes are on the crystal's structure and ground state.", "Its volume ends 8% smaller than in the measured structure from which it began. The calculation leaves out thermal and zero-point expansion."]}, "run_times": {"this_property": ["r²SCAN single point, 2 runs (56 atoms): 5 s (20 k-points) and 33 s (72 k-points) on 16 vCPUs.", "r²SCAN single point with band energies, 3 runs (56 atoms, 20 k-points): from 7 s (bands at 15 k-points) to 35 s (bands at 108 k-points) on 16 vCPUs, summing to 52 s.", "r²SCAN+SOC single point with band energies (56 atoms, 20 k-points, with a search for the band edges over many further k-points): 17 s on 16 vCPUs (AMD EPYC).", "Together these used 29 vCPU-minutes."]}}